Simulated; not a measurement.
{"title": "A matched pair for the selective deposition of HfO₂: HfCl₄, with imidazole as the inhibitor, on W(110) and on Si₃N₄", "precursor": "HfCl₄ [hafnium tetrachloride]", "inhibitor": "imidazole", "series": ["Selective deposition: HfCl₄ [hafnium tetrachloride], after each inhibitor, on two surfaces. The first is bare W(110), and the second is amorphous Si₃N₄ with 4.3 NH₂ and 4.3 NH per nm²"], "method": "Plane-wave PAW DFT, on periodic slabs. Learned potentials quenched any glass and proposed the poses and paths, and r²SCAN+rVV10 refined the lowest, so it gives the structures, bond lengths and charges. The other functionals' energies are single points on those structures, with hybrids only where the slab has a gap. A lower pose or path may exist, and only a few sorts of first reaction were searched. On a layer those were up to three sorts at what is left of the surface, and one attack on the inhibitor.", "known_errors": "Such calculations failed our test of whether they predict a measured selectivity. A kinetic rule, which we fixed beforehand, turned their energies into a call of growth on one surface, on the other, or with no selectivity. It was right for 22 of 50 published cases (44%), where always saying “no selectivity” is right for 25. Of the 25 selective cases it got 6 and had 3 backwards, and it called 9 of the other 25 selective. Where all the functionals agreed it was right for 19 of 38. On 24 further cases it got 11, as does that same guess. This tests the slabs, the energies and that rule together, and says nothing of any one energy's accuracy. The simpler comparisons of rates that are given here weren't tested themselves, and neither they nor the methods' agreement should be read as a forecast of whether or where a film grows. Each surface is one small, ideal patch, which is taken to stay as it is. A rate is that of the most reactive site that was found, however scarce, so a face with few such sites can seem as reactive as one with many. Steps, grain boundaries, dirt, later reactions, the precursor's decomposition in the gas and the growth of nuclei are left out, so a ratio of first steps' rates isn't a film's selectivity. This method's transition states missed our check against measurements: r²SCAN+rVV10 put 18 of 19, mostly of small molecules on silicon and metals, lower against the gas than experiments do, and was off by 0.38 eV on average (76% of their mean size, or 3.7 decades in a rate at 250 °C), and rev-vdW-DF2 by 0.30 eV (59%). A second check judged r²SCAN+rVV10's mean errors by pass marks that we fixed beforehand. Its measurements are mostly of small molecules, and its desorptions mostly of weakly bound ones, near 200 K. The 55 free-energy barriers to desorption from metals were 22% off, mostly too high, which passes, but is no better than guessing one value for all (rev-vdW-DF2 was 30% off, mostly too low, and misses). Without Au and Ag r²SCAN+rVV10's error is 32%, which would miss. The 31 on bare oxides and graphite were 18% off, which passes (rev-vdW-DF2 was 29% off, and misses). The 20 prefactors of desorption were 1.5 decades off, mostly too high, which only just passes, but is no better than guessing one value for all. The 16 free-energy barriers to a first reaction on metals were 26% off, mostly too low, which misses (rev-vdW-DF2 was 26% off, mostly too low, and misses). The 14 free-energy barriers to a layer's decomposition on metals were 51% off, mostly too high, which misses, and is no better than guessing one value for all (rev-vdW-DF2 was 50% off, and misses). The worst was four times too high, in a perfect layer that left its fragments no free site, and 3 more layers gave no value. The 10 chances that a precursor reacts at a collision were 4.2 decades off, too high in 8, which misses, and is no better than guessing one value for all (rev-vdW-DF2 was 4.0 decades off, too high in 8, and misses). About half of those references are our estimates from the dose that saturates a face, whereas the calculation is for its best site. The 12 chances that H₂ or CH₄ reacts at a collision with a metal were 1.6 decades off, too high in 12, which passes (rev-vdW-DF2 was 1.0 decades off, too high in 10, and passes). The 43 full layers' densities were 27% off, which misses. On metals the outcome was right for 42 of 43 molecules that react on heating, and 18 of 27 that leave whole, which misses. Another 5 of its slowest cases hadn't ended. No rate was checked for a precursor of Mo, Ru or Hf, on a native oxide, or for any precursor on a layer. The Si₃N₄ slab isn't in its lowest form. The values here count from the slab as it was prepared, unless they say otherwise.", "definitions": "Energies are electronic ones, in eV, with no zero-point term. A binding energy, a top and a reaction energy count from the surface and the molecule apart, and are negative where they lie lower. A reaction's top is its highest saddle, or what stands in for one, and its products may lie higher still. Its barrier is that top above the whole molecule's bound state, as it's given. No barrier was searched between that state and the gas or a path's start, so the desorption barrier is taken as the binding's size. A reaction's values are those of the site where its path was followed, and its product may lie lower at another. A table of the fastest reaction's rates takes each method's own fastest at each temperature. But on a layer each reaction's way in from the gas was followed too, and gives the top where it's the harder step. A star marks what is bound to the surface, and ·H a molecule or ligand that has taken up a hydrogen.", "rates": {"about": "Rates are by transition-state theory, from each named method's energies on r²SCAN+rVV10's structures, with a value for each temperature. The spread is the range of the methods' logarithms. rev-vdW-DF2 and optB88-vdW are close kin, so their agreement shows little. Gases are ideal, with their translation, rigid rotation, symmetry number and spin. Calculated vibrations are r²SCAN+rVV10's harmonic ones, of the whole molecule and of the surface's light atoms that it engages. A small imaginary one counts as real, and any under 50 cm⁻¹ is raised to that. Vibrations from the clean face are r²SCAN+rVV10's harmonic ones for the same sort of state without the inhibitor, so they leave out any entropy that crowding takes. Estimated vibrations come from a rule of ours, which turns a gas's rigid motions into soft vibrations and is fitted to calculated ones, so their prefactors are only typical ones. On 919 calculated states, most of them outside that fit, it misses the free energy's thermal part by 12% on average (about 13-fold in a rate at 280 °C), and by far more with bulky ligands, so it's shifted to match a like calculated state where there is one. Every site is taken to cover 0.2 nm², to match the calculated one, to ignore its neighbours and to trap each molecule that strikes it while it's empty. Desorption follows from that by detailed balance. “At once” marks a constant over kT/h, about 10¹³ s⁻¹, where this theory fails and no spread is given. A reaction's rate is how fast an unreacted site is converted for good, if that were its only reaction. A product can fall back until its by-product leaves, or until a further step uses it up, which is assumed to take a second. Only the time that a site spends unreacted is counted, so a rate can exceed that step's. An H atom that splits off an arriving molecule on a metal is assumed not to return. The rate includes the wait for a molecule, so it can't exceed the collisions, and methods that all reach that limit may still differ on the barrier. Tunnelling, other conformers and a weakly bound molecule's free gliding are left out, so the spread isn't the whole error. These are single steps on an ideal face, and not rates of growth.", "celsius": [150, 250, 350], "pressures_Pa": {"precursor": 10, "inhibitor": 100}}, "surfaces": {"W(110)": {"is": "bare W(110)", "work_function_eV": {"r²SCAN+rVV10": 4.99}}, "Si₃N₄": {"is": "amorphous Si₃N₄ with 4.3 NH₂ and 4.3 NH per nm²", "note": "This is one patch of 1.2 nm² of one glass, whose sites differ from each other and from other patches'. Its top has tetrahedra that share an edge, which may be unusually reactive.", "slab's_band_edges_from_the_vacuum_eV": {"r²SCAN+rVV10": {"highest_filled": -4.53, "lowest_empty": -0.76}, "HSE06-D3(BJ)": {"highest_filled": -5.15, "lowest_empty": -0.75}}}}, "precursor_on_the_clean_surfaces": {"W(110)": {"cell": "1.13 nm², 64 atoms before the gas, 3×3 k-points and 510 eV", "whole_molecule": {"held_by": "4 bonds between its Hf and the face's W and 3 bonds between its Cl and the face's W", "shortest_distances_Å": {"its Hf to the face's W": 2.76, "its Cl to the face's W": 2.51}, "its_most_stretched_bond": "Hf–Cl, by 10%", "bader_charge_of_the_bound_molecule_e": -0.65, "binding_energy_eV": {"r²SCAN+rVV10": -3.09, "rev-vdW-DF2": -2.74, "optB88-vdW": -2.7, "spread": "0.39 eV (13%)"}, "vibrations": "calculated", "desorption": {"log10_prefactor_per_second_at_250_C": 17.4, "log10_rate_constant_per_second": {"r²SCAN+rVV10": [-18.1, -11.3, -6.7], "rev-vdW-DF2": [-14.0, -8.0, -3.9], "optB88-vdW": [-13.5, -7.6, -3.6], "spread": [4.6, 3.7, 3.1]}}}, "fastest_reaction_by_r²SCAN+rVV10_at_250_C": {"equation": "HfCl₄ → HfCl₃* + Cl*", "doubts": ["Some of these results are doubtful; see the notes after them."], "sort": "scission of its Hf–Cl bond", "lengths_at_its_top_Å": {"Hf–Cl, parting": 3.27}, "bader_charge_of_the_gas's_atoms_at_its_end_e": -1.16, "barrier_eV": {"r²SCAN+rVV10": 0.07, "rev-vdW-DF2": 0.12, "optB88-vdW": 0.26, "spread": "0.19 eV"}, "top_eV": {"r²SCAN+rVV10": -3.02, "rev-vdW-DF2": -2.62, "optB88-vdW": -2.44, "spread": "0.58 eV (19%)"}, "reaction_energy_eV": {"rev-vdW-DF2": -2.66, "optB88-vdW": -2.48}, "vibrations": "calculated", "log10_prefactor_per_second_at_250_C": 12.2, "notes_on_the_results": {"doubts": ["By r²SCAN+rVV10 at 250 °C its product mostly falls back, so its rate rests on the assumed further step, and would be higher if that is quicker, as when its parts move apart on the metal or one of them desorbs."]}}, "log10_rate_of_the_fastest_reaction_per_site_per_second": {"r²SCAN+rVV10": [-0.8, -0.7, -0.6], "rev-vdW-DF2": [-1.3, -1.1, -1.0], "optB88-vdW": [-3.1, -2.6, -2.2], "spread": [2.3, 1.9, 1.6]}}, "Si₃N₄": {"cell": "1.16 nm², 105 atoms before the gas, 1×1 k-points and 510 eV", "whole_molecule": {"held_by": "2 bonds between its Hf and the face's N and 1 hydrogen bond between its Cl and the face's H", "shortest_distances_Å": {"its Hf to the face's N": 2.32, "its Cl to the face's H": 2.37}, "its_most_stretched_bond": "Hf–Cl, by 7%", "bader_charge_of_the_bound_molecule_e": -0.2, "binding_energy_eV": {"r²SCAN+rVV10": -2.08, "rev-vdW-DF2": -1.84, "optB88-vdW": -2.03, "HSE06-D3(BJ)": -2.35, "ωB97M-V": -2.29, "spread": "0.51 eV (25%)"}, "vibrations": "calculated", "desorption": {"log10_prefactor_per_second_at_250_C": 17.7, "log10_rate_constant_per_second": {"r²SCAN+rVV10": [-5.6, -1.1, 1.9], "rev-vdW-DF2": [-2.8, 1.1, 3.8], "optB88-vdW": [-5.0, -0.7, 2.3], "HSE06-D3(BJ)": [-8.9, -3.8, -0.3], "ωB97M-V": [-8.2, -3.2, 0.1], "spread": [6.1, 4.9, 4.1]}}}, "fastest_reaction_by_r²SCAN+rVV10_at_250_C": {"equation": "N–H* + HfCl₄ → N–HfCl₃* + HCl", "sort": "exchange of its Cl with the face's N–H", "lengths_at_its_top_Å": {"N–H, parting": 1.52, "Hf–Cl, parting": 4.18, "Hf–N, forming": 2.13}, "barrier_eV": {"r²SCAN+rVV10": 0.79, "rev-vdW-DF2": 0.77, "optB88-vdW": 0.8, "HSE06-D3(BJ)": 0.85, "ωB97M-V": 0.97, "spread": "0.20 eV (25%)"}, "top_eV": {"r²SCAN+rVV10": -1.29, "rev-vdW-DF2": -1.07, "optB88-vdW": -1.22, "HSE06-D3(BJ)": -1.5, "ωB97M-V": -1.33, "spread": "0.43 eV (33%)"}, "reaction_energy_with_the_by_product_in_the_gas_eV": {"r²SCAN+rVV10": -0.81, "rev-vdW-DF2": -0.64, "optB88-vdW": -0.76, "HSE06-D3(BJ)": -1.02, "ωB97M-V": -0.99, "spread": "0.38 eV (47%)"}, "desorption_barrier_of_the_by_product_eV": {"r²SCAN+rVV10": 0.48, "rev-vdW-DF2": 0.44, "optB88-vdW": 0.48, "HSE06-D3(BJ)": 0.49, "ωB97M-V": 0.37, "spread": "0.12 eV (25%)"}, "vibrations": "calculated", "log10_prefactor_per_second_at_250_C": 12.0}, "log10_rate_of_the_fastest_reaction_per_site_per_second": {"r²SCAN+rVV10": [2.4, 4.0, 4.1], "rev-vdW-DF2": [3.1, 4.1, 4.1], "optB88-vdW": [2.3, 4.0, 4.1], "HSE06-D3(BJ)": [1.6, 3.9, 4.1], "ωB97M-V": [1.7, 3.7, 4.0], "spread": [1.5, 0.4, 0.1]}}}, "inhibitor_on_the_clean_surfaces": {"W(110)": {"cell": "1.13 nm², 64 atoms before the gas, 3×3 k-points and 510 eV", "whole_molecule": {"held_by": "3 bonds between its C and the face's W and 3 bonds between its N and the face's W", "shortest_distances_Å": {"its C to the face's W": 2.15, "its N to the face's W": 2.14}, "its_most_stretched_bond": "C–N, by 11%", "bader_charge_of_the_bound_molecule_e": -1.34, "binding_energy_eV": {"r²SCAN+rVV10": -2.85, "rev-vdW-DF2": -2.49, "optB88-vdW": -2.32, "spread": "0.53 eV (19%)"}, "vibrations": "calculated", "desorption": {"log10_prefactor_per_second_at_250_C": 19.1, "log10_rate_constant_per_second": {"r²SCAN+rVV10": [-14.8, -8.3, -3.9], "rev-vdW-DF2": [-10.5, -4.8, -1.0], "optB88-vdW": [-8.5, -3.2, 0.3], "spread": [6.3, 5.1, 4.2]}}}, "fastest_reaction_by_r²SCAN+rVV10_at_250_C": {"equation": "imidazole → N₂C₃H₃* + H*, by N–H scission", "doubts": ["Some of these results are doubtful; see the notes after them."], "sort": "scission of its N–H bond", "lengths_at_its_top_Å": {"N–H, parting": 1.37}, "bader_charge_of_the_gas's_atoms_at_its_end_e": -1.77, "vibrations": "calculated and estimated", "log10_prefactor_per_second_at_250_C": 13.7, "notes_on_the_results": {"doubts": ["Its reaction energy is that of a lower form of the product, to which no way was calculated."]}}, "log10_rate_of_the_fastest_reaction_per_site_per_second": {"r²SCAN+rVV10": [3.0, 4.9, 5.4], "rev-vdW-DF2": [2.5, 4.6, 5.3], "optB88-vdW": [1.5, 3.8, 5.1], "spread": [1.5, 1.1, 0.3]}, "other_reactions": [{"equation": "imidazole → C₃H₃N₂* + H*, by C–H scission", "doubts": ["Some of these results are doubtful; see the notes after them."], "notes_on_the_results": {"doubts": ["Another proposed path, which might be lower, came to nothing in DFT.", "Its reaction energy is that of a lower form of the product, to which no way was calculated."]}}]}, "Si₃N₄": {"cell": "1.16 nm², 105 atoms before the gas, 1×1 k-points and 510 eV", "whole_molecule": {"held_by": "1 hydrogen bond between its H and the face's N and 3 hydrogen bonds between its N and the face's H", "shortest_distances_Å": {"its H to the face's N": 2.04, "its N to the face's H": 2.25}, "bader_charge_of_the_bound_molecule_e": -0.02, "binding_energy_eV": {"r²SCAN+rVV10": -0.96, "rev-vdW-DF2": -0.9, "optB88-vdW": -1.0, "HSE06-D3(BJ)": -1.03, "ωB97M-V": -0.96, "spread": "0.13 eV (14%)"}, "vibrations": "calculated", "desorption": {"log10_prefactor_per_second_at_250_C": 17.1, "log10_rate_constant_per_second": {"r²SCAN+rVV10": [7.0, 9.0, 10.3], "rev-vdW-DF2": [7.8, 9.6, 10.8], "optB88-vdW": [6.6, 8.7, 10.0], "HSE06-D3(BJ)": [6.2, 8.3, 9.7], "ωB97M-V": [7.1, 9.1, 10.3], "spread": [1.6, 1.3, 1.1]}}}, "fastest_reaction_by_r²SCAN+rVV10_at_250_C": {"equation": "imidazole → N₂C₃H₃* + H*, by N–H scission, opening one of the face's Si–N bonds", "doubts": ["Some of these results are doubtful; see the notes after them."], "sort": "scission of its N–H bond", "lengths_at_its_top_Å": {"N–H, parting": 1.47, "N–Si, parting": 1.84, "H–N, forming": 1.19, "N–Si, forming": 3.14}, "bader_charge_of_the_gas's_atoms_at_its_end_e": -0.48, "vibrations": "calculated", "log10_prefactor_per_second_at_250_C": 12.5, "notes_on_the_results": {"doubts": ["By r²SCAN+rVV10 at 250 °C its product mostly falls back, so its rate rests on the assumed further step, and would be higher if that is quicker.", "Its reaction energy is that of a lower form of the product, to which no way was calculated."]}}, "log10_rate_of_the_fastest_reaction_per_site_per_second": {"r²SCAN+rVV10": [-3.5, -5.1, -6.2], "rev-vdW-DF2": [-5.2, -6.5, -6.4], "optB88-vdW": [-3.7, -5.3, -5.5], "HSE06-D3(BJ)": [-3.8, -5.3, -6.0], "ωB97M-V": [-3.5, -5.1, -6.0], "spread": [1.7, 1.4, 0.9]}, "other_reactions": [{"equation": "NH₂* + imidazole → N₂C₃H₃* + NH₃", "r²SCAN+rVV10": {"reaction_energy_with_the_by_product_in_the_gas_eV": -0.41}}]}}, "inhibitor_layers": {"W(110)": {"form": "a layer of C₃H₃N₂ from imidazole, held by C–W and N–W bonds (imidazole → C₃H₃N₂* + ½ H₂)", "molecules_in_the_cell": 9, "molecules_per_nm2": 6.1, "height_Å": 5.1, "bonds_to_the_face": {"C–W": {"for_each_molecule": 1.7, "mean_Å": 2.29}, "N–W": {"for_each_molecule": 1.3, "mean_Å": 2.24}}, "share_of_the_face_hidden_from_above": 0.98, "widest_opening_from_above_Å": 0.6, "widest_opening_with_one_missing_Å": 2.7, "energy_of_adding_the_first_eV": {"r²SCAN+rVV10": -2.39, "rev-vdW-DF2": -2.13, "optB88-vdW": -2.07, "spread": "0.32 eV (13%)"}}, "Si₃N₄": {"form": "a layer of C₃H₃N₂ and H from imidazole, held by N–Si bonds, in which each molecule has opened one of the face's own bonds (imidazole → C₃H₃N₂* + H*)", "doubts": ["Some of these results are doubtful; see the notes after them."], "molecules_in_the_cell": 2, "molecules_per_nm2": 1.7, "height_Å": 3.6, "bonds_to_the_face": {"N–Si": {"for_each_molecule": 1.0, "mean_Å": 1.77}}, "share_of_the_face_hidden_from_above": 0.4, "widest_opening_from_above_Å": 6.1, "widest_opening_with_one_missing_Å": 8.6, "face's_protons_left_in_the_cell": {"N–H": 17}, "energy_of_adding_the_first_eV": {"r²SCAN+rVV10": -1.41, "rev-vdW-DF2": -1.15, "optB88-vdW": -1.32, "HSE06-D3(BJ)": -1.42, "ωB97M-V": -1.43, "spread": "0.28 eV (20%)"}, "notes_on_the_results": {"doubts": ["By r²SCAN+rVV10 this form wouldn't be taken up in 100 s at 100 Pa and then stay for a second, between 100 and 300 °C, so the layer may not form.", "The layer that we call full hides 40% of the face, not counting the face's own groups, and has an opening 6.1 Å wide. One more molecule can be added, and only our criterion on its energy stops the layer there.", "Its first molecule's energy is -1.41 eV in r²SCAN+rVV10, where the separate calculation of its reactions on the clean face gave -0.79, at another site or in another pose or cell."]}}}, "precursor_on_a_full_layer": {"W(110)": {"cell": "1.48 nm², with 156 atoms in the slab and its layer, 2×2 k-points and a cutoff of 510 eV", "whole_molecule": {"held_by": "bonding of its Hf to an inhibitor's C and hydrogen bonding of its Cl to an inhibitor's H", "shortest_distances_Å": {"its Cl to an inhibitor's H": 2.52, "its Hf to an inhibitor's C": 2.33}, "height_of_its_Hf_above_the_undisturbed_layer's_highest_heavy_atom_Å": 1.6, "bader_charge_of_the_bound_molecule_e": -0.33, "binding_energy_eV": {"r²SCAN+rVV10": -1.15, "rev-vdW-DF2": -0.91, "optB88-vdW": -1.13, "spread": "0.24 eV (21%)"}, "vibrations": "estimated", "desorption": {"log10_prefactor_per_second_at_250_C": 18.3, "log10_rate_constant_per_second": {"r²SCAN+rVV10": [5.3, 7.8, 9.5], "rev-vdW-DF2": [8.2, 10.1, 11.4], "optB88-vdW": [5.6, 8.1, 9.7], "spread": [2.9, 2.3, 1.9]}}}, "fastest_reaction_by_r²SCAN+rVV10_at_250_C": {"equation": "[C₃H₂N₂]H* + HfCl₄ → [C₃H₂N₂]HfCl₃* + HCl, where the inhibitor's group is in square brackets", "sort": "an attack at the inhibitor's own N–H", "lengths_at_its_top_Å": {"N–H, parting": 2.17, "H–Cl, forming": 1.32, "Hf–N, forming": 2.12}, "barrier_eV": {"r²SCAN+rVV10": 1.99, "rev-vdW-DF2": 2.11, "optB88-vdW": 2.3, "spread": "0.31 eV (16%)"}, "top_eV": {"r²SCAN+rVV10": 0.84, "rev-vdW-DF2": 1.2, "optB88-vdW": 1.17, "spread": "0.36 eV (43%)"}, "reaction_energy_with_the_by_product_in_the_gas_eV": {"r²SCAN+rVV10": 0.95, "rev-vdW-DF2": 1.22, "optB88-vdW": 1.26, "spread": "0.31 eV (33%)"}, "desorption_barrier_of_the_by_product_eV": {"r²SCAN+rVV10": 0.32, "rev-vdW-DF2": 0.24, "optB88-vdW": 0.31, "spread": "0.08 eV (25%)"}, "vibrations": "estimated", "log10_prefactor_per_second_at_250_C": 13.1}, "log10_rate_of_the_fastest_reaction_per_site_per_second": {"r²SCAN+rVV10": [-11.7, -9.7, -8.3], "rev-vdW-DF2": [-15.9, -13.1, -11.2], "optB88-vdW": [-15.6, -12.9, -11.0], "spread": [4.2, 3.4, 2.9]}, "other_reactions": [{"equation": "HfCl₄ → HfCl₃* + Cl*", "doubts": ["Some of these results are doubtful; see the notes after them."], "r²SCAN+rVV10": {"top_eV": 0.39, "reaction_energy_eV": 0.35}, "notes_on_the_results": {"doubts": ["At 250 °C its product mostly falls back.", "The search moved inhibitors by up to 1.8 Å across the face, and the energies include that. No barrier to those moves was calculated, so the layer may block more than this shows."]}}]}, "Si₃N₄": "It wasn't calculated, since this layer isn't shown to stay at any of these temperatures, by any of the methods."}, "precursor_on_a_layer_with_one_molecule_missing": {"W(110)": {"cell": "1.48 nm², with 148 atoms in the slab and its layer, 2×2 k-points and a cutoff of 510 eV", "doubts": ["Some of these results are doubtful; see the notes after them."], "not_searched": ["No further reaction was searched, since in the learned potential the precursor reacts freely with the face itself."], "whole_molecule": {"held_by": "bonding of its Hf to an inhibitor's C, bonding of its Hf to an inhibitor's N and hydrogen bonding of its Cl to an inhibitor's H", "shortest_distances_Å": {"its Cl to an inhibitor's H": 2.5, "its Hf to an inhibitor's N": 2.42, "its Hf to an inhibitor's C": 2.43}, "height_of_its_Hf_above_the_undisturbed_layer's_highest_heavy_atom_Å": 0.4, "bader_charge_of_the_bound_molecule_e": -0.29, "binding_energy_eV": {"r²SCAN+rVV10": -1.46, "rev-vdW-DF2": -1.11, "optB88-vdW": -1.27, "spread": "0.35 eV (24%)"}, "vibrations": "estimated", "desorption": {"log10_prefactor_per_second_at_250_C": 18.3, "log10_rate_constant_per_second": {"r²SCAN+rVV10": [1.6, 4.8, 7.0], "rev-vdW-DF2": [5.8, 8.2, 9.8], "optB88-vdW": [3.8, 6.6, 8.5], "spread": [4.2, 3.4, 2.8]}}}, "fastest_reaction_by_r²SCAN+rVV10_at_250_C": {"equation": "HfCl₄ → HfCl₃* + Cl*", "doubts": ["Some of these results are doubtful; see the notes after them."], "sort": "scission of its Hf–Cl bond", "lengths_at_its_top_Å": {"Hf–Cl, parting": 3.05}, "barrier_eV": {"r²SCAN+rVV10": 0.16, "rev-vdW-DF2": 0.18, "optB88-vdW": 0.28, "spread": "0.12 eV (75%)"}, "top_eV": {"r²SCAN+rVV10": -1.3, "rev-vdW-DF2": -0.92, "optB88-vdW": -0.99, "spread": "0.38 eV (29%)"}, "reaction_energy_eV": {"r²SCAN+rVV10": -1.62, "rev-vdW-DF2": -1.22, "optB88-vdW": -1.24, "spread": "0.40 eV (25%)"}, "vibrations": "from the clean face and estimated", "log10_prefactor_per_second_at_250_C": 13.1, "notes_on_the_results": {"doubts": ["By r²SCAN+rVV10 at 250 °C its product mostly falls back, so its rate rests on the assumed further step, and would be higher if that is quicker, as when its parts move apart on the metal or one of them desorbs.", "Its saddle wasn't followed down to the reactants and the products.", "The search moved inhibitors by up to 1.6 Å across the face, and the energies include that. No barrier to those moves was calculated, so the layer may block more than this shows."]}}, "log10_rate_of_the_fastest_reaction_per_site_per_second": {"r²SCAN+rVV10": [1.9, 0.8, -1.4], "rev-vdW-DF2": [-0.4, -3.0, -4.8], "optB88-vdW": [-0.6, -2.7, -4.5], "spread": [2.5, 3.8, 3.4]}, "notes_on_the_results": {"doubts": ["The search moved inhibitors by up to 1.6 Å across the face, and the energies include that. No barrier to those moves was calculated, so the layer may block more than this shows."]}}, "Si₃N₄": "It wasn't calculated, since this layer isn't shown to stay at any of these temperatures, by any of the methods."}, "comparison": {"about": "These are calculated steps on ideal slabs, and no forecast of whether or where a film grows, even where the methods agree. A rule that we built on such steps called 22 of 50 published cases of selective deposition rightly (44%), where always saying “no selectivity” gets 25. What follows comes from the same states as the rates above. The precursor's uptake is how often an empty site gains it for at least a second. Where the bound molecule stays that long, every collision is assumed to count, less any that a calculated saddle before that state turns back. Otherwise it's the collisions times the chance of its likeliest reaction that leaves its central atom there. It has a range where a product can fall back or carry that atom off, or where the whole molecule, if it ignored its neighbours, would fill most sites but leaves within a second, as the further step that uses that state up takes a second or no time. Where r²SCAN+rVV10 has a by-product leave within that second, its calculated exit is the further step, and gives no range. By our own criterion the inhibitor stays where a lone molecule takes the layer's form within 100 s at 100 Pa, and then can't return to the gas within a second. A form that loses an H to a metal, or an acidic one to a bare metallic nitride's N or a metal's adsorbed O (whose hop to the metal is assumed), stays instead unless it's over 0.2 eV uphill in free energy, with that H adsorbed or gone as H₂ at 0.1 Pa, and always where we lack the H's energy. The layer is then taken to be complete, unless heat removes one of its molecules, or takes one over the top of a scission on a metal (other than a β hydrogen's), within a second, which may only thin it, and the precursor then has no rate. Nor has it where a form that wouldn't last crosses such a top, or loses one of two fragments other than H, sooner than it returns to the gas. Otherwise, where no form stays the surface is taken to be clean, though a few molecules may still break there, and where only another form does, whose layer wasn't calculated, the precursor has no rate. A layer is full by our own cut-off on what a further molecule gains, and a missing molecule's site is as it was before the inhibitor came. Further bonds, cross-links and reactions of a molecule's leftover ligands are left out, and only a few sorts of loss were searched. A form that has given off a by-product is assumed not to return, though on a hydroxylated oxide it might, by taking a neighbouring OH's proton.", "the_inhibitor's_fate": {"W(110)": {"note": "These leave out its decomposition, which has no calculated rate.", "r²SCAN+rVV10": ["stays unless it decomposes", "stays unless it decomposes", "stays but may not fill its layer"], "rev-vdW-DF2": ["stays unless it decomposes", "stays unless it decomposes", "stays but may not fill its layer"], "optB88-vdW": ["stays unless it decomposes", "stays unless it decomposes", "stays unless it decomposes"]}, "Si₃N₄": {"r²SCAN+rVV10": ["has no known fate (its layer's energies and a lone molecule's disagree)", "has no known fate (its layer's energies and a lone molecule's disagree)", "doesn't stay"], "rev-vdW-DF2": ["has no known fate (its layer's energies and a lone molecule's disagree)", "doesn't stay by the paths that were found", "doesn't stay"], "optB88-vdW": ["has no known fate (its layer's energies and a lone molecule's disagree)", "doesn't stay by the paths that were found", "doesn't stay"], "HSE06-D3(BJ)": ["has no known fate (its layer's energies and a lone molecule's disagree)", "has no known fate (its layer's energies and a lone molecule's disagree)", "doesn't stay"], "ωB97M-V": ["has no known fate (its layer's energies and a lone molecule's disagree)", "has no known fate (its layer's energies and a lone molecule's disagree)", "doesn't stay"]}}, "log10_of_the_precursor's_uptake_on_W(110)_over_that_on_Si₃N₄": {"without the inhibitor": {"r²SCAN+rVV10": [0.0, 0.0, 0.0], "rev-vdW-DF2": [0.0, 0.0, 0.0], "optB88-vdW": [0.0, 0.0, 0.0], "spread": [0.0, 0.0, 0.0]}}, "at_250_C": {"the inhibitor": "By r²SCAN+rVV10, on W(110) the inhibitor stays unless it decomposes, and on Si₃N₄ it has no known fate (its layer's energies and a lone molecule's disagree). On W(110) no rate is given for the layer's loss by heat or H₂O. By rev-vdW-DF2 and optB88-vdW, on Si₃N₄ it doesn't stay by the paths that were found.", "without the inhibitor": "By r²SCAN+rVV10, on W(110) the precursor binds by 3.1 eV and stays, and is assumed to be taken up at every collision, which is an upper limit, as any barrier on its way in is left out. On Si₃N₄ the precursor binds by 2.1 eV and stays, and is assumed to be taken up at every collision, which is an upper limit, as any barrier on its way in is left out. Its calculated uptake is within tenfold on the two by all 3 methods. It's over 1 s⁻¹ on both by all 3 methods."}}}